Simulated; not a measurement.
{"formula": "Ba2La(CO3)3F", "space_group": "P2_1/m", "property": "band gap", "method": {"name": "HSE06, without phonons or spin–orbit coupling, but for the values that name the coupling", "program": "dft"}, "notes": ["Coordinates of k are in the reciprocal axes of the conventional cell."], "structure": {"cell": {"a": 6.656, "b": 5.118, "c": 13.144, "beta": 102.64}, "sites": [["Ba", "2e", 0.2152, 0.25, 0.4251], ["Ba", "2e", 0.2742, 0.25, 0.0835], ["La", "2e", 0.2262, 0.25, 0.7384], ["C", "2e", 0.6681, 0.25, 0.372], ["C", "2e", 0.7459, 0.25, 0.0718], ["C", "2e", 0.7856, 0.25, 0.7734], ["O", "2e", 0.611, 0.25, 0.799], ["O", "2e", 0.8083, 0.25, 0.3171], ["O", "2e", 0.8664, 0.25, 0.0086], ["O", "4f", 0.1221, 0.5338, 0.2375], ["O", "4f", 0.3215, 0.5322, 0.8989], ["O", "4f", 0.4016, 0.5309, 0.6039], ["F", "2e", 0.9814, 0.25, 0.5711]], "relaxed_in": "r²SCAN", "starting_structure": "a calculated one from the Materials Project"}, "values": {"band_gap_eV": 6.6, "gap_type": "indirect", "valence_top_at": "zone-boundary point k = (0.5, 0, −0.5)", "conduction_bottom_at": "Γ", "least_direct_gap_eV": 6.8, "least_direct_gap_at": "zone-boundary point k = (0.5, 0, 0)", "band_gap_with_spin_orbit_eV": 6.54}, "ground_state": {"method": "r²SCAN", "program": "dft", "energy_above_hull_meV_per_atom": 0, "band_gap_eV": 4.81, "magnetic_order": "none"}, "notes_on_the_results": {"notes": ["The gap with spin–orbit coupling is HSE06's, less the 0.06 eV that the coupling takes from the gap in r²SCAN on this structure."], "on_the_method": {"known_error": "In our tests on 19 crystals other than halides to which it gave over 6 eV, HSE06 missed the measured gap, mostly an edge of absorption, by 0.65 eV on average, and was usually too narrow."}}, "run_times": {"this_property": ["HSE06 single point with band energies (32 atoms, 12 k-points, bands at 3 k-points): 25 s on 16 vCPUs (AMD EPYC).", "r²SCAN+SOC single point with band energies (32 atoms, 24 k-points, with a search for the band edges over many further k-points): 29 s on 16 vCPUs (AMD EPYC).", "Together these used 14 vCPU-minutes.", "Of these, the runs added for a study of the band edges with spin–orbit coupling (methods run: r²SCAN+SOC) used 7.7 vCPU-minutes.", "A calculation may also rest on runs that weren't added for it."]}}